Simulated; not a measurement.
{"material": "amorphous La₅₈Sr₄₂ oxide", "nominal_atomic_percent": {"La": 25.33, "O": 56.33, "Sr": 18.34}, "how_its_cells_were_made": "The learned potential PET-MAD-S 1.6 cooled 6 melts of about 103 atoms (starting temperature 3800 to 4400 K) at 84 to 290 K/ps, with its pressure corrected to DFT's, to 45% of their starting temperature, and then to 300 K in a few ps. VASP, in r²SCAN+rVV10 without spin, then relaxed each glass's atoms and volume at 0 K. Springs kept the hot anions from pairing. So fast a quench leaves more disorder than a real glass has, and the composition may really crystallise or unmix.", "cell": "Number 2 of 6. One cell's values scatter about the glass's.", "atoms_in_the_cell": {"La": 26, "O": 58, "Sr": 19}, "structure": {"method": "A learned potential's quench, last relaxed in r²SCAN+rVV10 by our DFT code.", "cubic_cell_side_angstrom": 12.306, "positions_angstrom": {"La": [[8.99, 8.67, 11.96], [2.33, 8.21, 3.82], [2.76, 8.82, 10.14], [11.95, 11.3, 11.73], [10.16, 8.11, 8.79], [0.83, 5.36, 9.98], [8.9, 4.6, 10.62], [5.49, 6.08, 10.13], [6.01, 8.95, 4.03], [6.13, 10.03, 9.67], [2.07, 12.02, 4.26], [6.16, 3.54, 0.87], [5.14, 0.77, 7.44], [1.82, 2.62, 6.95], [11.33, 2.02, 4.23], [8.18, 11.01, 6.51], [10.91, 4.77, 6.95], [9.69, 7.97, 5.14], [2.74, 5.68, 0.91], [3.65, 9.91, 6.74], [8.49, 1.94, 7.65], [5.83, 8.21, 0.67], [11.35, 2.08, 9.8], [3.97, 5.83, 7.04], [12.07, 5.57, 3.61], [12.05, 3.51, 0.79]], "O": [[7.9, 7.8, 1.64], [4.7, 8.22, 8.68], [9.85, 0.46, 3.12], [3.28, 1.79, 8.52], [6.86, 7.83, 10.81], [3.49, 0.16, 2.4], [10.63, 3.65, 2.63], [11.99, 6.57, 8.22], [1.7, 10.42, 11.62], [10.64, 9.78, 10.51], [8.36, 9.82, 4.38], [4.3, 7.76, 2.46], [3.6, 3.9, 5.91], [1.91, 3.91, 11.86], [6.3, 4.01, 10.81], [7.0, 0.83, 5.68], [4.96, 5.99, 0.16], [1.78, 7.14, 11.4], [9.81, 5.82, 4.5], [6.12, 5.47, 7.86], [6.06, 9.91, 6.23], [0.64, 0.96, 5.76], [9.63, 3.76, 8.53], [9.91, 0.25, 7.57], [8.19, 9.53, 8.45], [6.02, 10.43, 2.11], [4.06, 1.1, 11.53], [9.17, 1.67, 10.44], [2.91, 7.7, 6.05], [9.08, 6.75, 7.06], [6.94, 4.29, 3.16], [3.16, 5.33, 9.16], [3.74, 0.23, 5.71], [0.13, 5.87, 1.34], [6.19, 6.87, 5.11], [0.15, 0.04, 9.63], [10.67, 9.4, 6.74], [7.7, 10.7, 11.64], [9.36, 3.02, 5.76], [11.65, 1.31, 12.16], [0.88, 2.12, 2.73], [7.09, 12.24, 8.47], [0.27, 3.95, 5.31], [10.57, 9.84, 1.18], [11.27, 4.12, 11.01], [3.95, 3.73, 1.88], [1.21, 9.53, 2.22], [4.36, 11.22, 8.59], [6.98, 1.33, 1.66], [1.13, 10.23, 5.28], [2.26, 5.77, 3.32], [3.85, 10.06, 4.23], [11.95, 7.81, 4.33], [4.59, 9.76, 11.54], [1.74, 9.74, 8.3], [0.32, 3.61, 8.36], [9.79, 6.83, 10.79], [8.5, 3.92, 0.46]], "Sr": [[5.38, 12.21, 3.79], [12.14, 11.42, 7.34], [11.6, 10.13, 3.44], [4.93, 5.57, 3.5], [8.83, 5.48, 2.26], [5.82, 12.08, 0.2], [3.27, 10.33, 1.3], [3.9, 3.17, 10.33], [2.52, 3.45, 3.86], [8.5, 10.88, 2.19], [2.64, 1.8, 0.97], [0.62, 8.25, 6.71], [6.8, 7.76, 7.36], [7.69, 5.03, 5.74], [9.07, 11.63, 9.8], [9.26, 1.65, 0.62], [0.07, 8.13, 0.5], [8.04, 2.11, 3.82], [2.63, 12.18, 9.94]]}}, "density": {"method": "The volume that VASP's r²SCAN+rVV10 gave after the learned potential's quench.", "known_error": "It was 4% from the measured density (root mean square) in 45 oxide glasses and dense films.", "g_per_cm3": 5.53}, "thermal_conductivity": {"method": "Calculated by the harmonic theory of Allen and Feldman, in r²SCAN+rVV10 without spin, by our plane-wave PAW DFT code. That relaxed the cell's atoms again at its volume, to 0.003 eV/Å, and found its force constants by perturbation theory, at 500 eV and Γ. They were interpolated to 4×4×4 wavevectors, with the long-ranged forces of the Born charges. A mode's diffusivity sums its couplings to the others by the heat flux, and we gave that sum's delta function a Gaussian's standard deviation of 0.71 meV, which is four spacings of the lower half of the modes. The modes have Bose–Einstein statistics, and the structure is frozen at every temperature. Anharmonicity, the long free paths of sound waves, any electrons' heat and a film's interfaces are left out.", "known_error": "It usually reads low, and it failed its check on films. For about 55 bulk oxide glasses at room temperature, it gave a median 0.8 of the measured value, and 0.65 to 1.1 for eight in ten. About a quarter of those were measured as diffusivities, which we multiplied by our own heat capacities. For 19 oxide and nitride films the median was 0.8 too, but that range was 0.5 to 1.6, and it predicted the changes between one laboratory's films no better than assuming none. In–Zn and In–Ga–Zn oxides read 0.45 to 0.75, and no oxide of Hf or Zr could be checked. Other temperatures are nearly unchecked, and the cold values can be much lower still, as Si₃N₄'s was at 100 K.", "at_300_k_w_per_m_k": 0.702, "along_x_y_and_z_at_300_k_w_per_m_k": [0.698, 0.667, 0.74], "by_temperature_w_per_m_k": {"100 K": 0.448, "150 K": 0.565, "200 K": 0.634, "250 K": 0.675, "300 K": 0.702, "400 K": 0.731, "500 K": 0.746, "600 K": 0.755}}, "dielectric_response": {"method": "Perturbation theory in r²SCAN+rVV10 by our DFT code, on a shifted 2×2×2 mesh, with the ions' part from the harmonic modes at Γ. One soft mode can dominate that part in a cell.", "known_error": "These weren't themselves checked against measurements. In 356 oxide cells both constants were a median 2% above those of a method in VASP, whose static constant erred by about 25% against measured oxides. That one was 1.6 to 1.8 times too high for five of nine films with much La or Zr, and only 0.4 to 0.6 of the four highest measured constants, those of Nb₂O₅, SrTa₂O₆, LaLuO₃ and a bismuth borate.", "electronic_dielectric_constant": 3.94, "static_dielectric_constant": 25.1, "mean_born_charges_e": {"La": 3.87, "O": -2.53, "Sr": 2.44}}, "notes_on_the_results": {"remarks": ["3 of the 6 melts showed Bragg peaks at first, and ended amorphous only when cooled again, faster."]}, "run_times": ["r²SCAN+rVV10 relaxation, perturbation theory with a field and Allen–Feldman sums in our DFT code (103 atoms): 895 s on 16 vCPUs (AMD EPYC)."]}